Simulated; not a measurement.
{"formula": "CrFeB3", "space_group": "Cmcm", "property": "plasma frequency and Fermi velocity", "method": {"name": "r²SCAN", "program": "The DFT code and BoltzTraP2 26.3.1", "known_error": "In our tests on 28 metals, its plasma frequencies missed the measured ones by 13% in the median and were mostly too high, most of all in the magnets Fe and FeSn, at 1.7 and 2.6 times the measured."}, "notes": ["BoltzTraP2 interpolated the bands from 468 irreducible k-points. The sums over the Fermi surface are at 300 K, without spin–orbit coupling. The plasma frequency is Drude's, unscreened. All electrons are taken to have one mean free path λ, which isn't calculated. Correlations that make electrons heavier are left out.", "These are the figures of the magnetic order that is given, and can change much with that order.", "The remaining notes are on the crystal's structure and ground state.", "r²SCAN puts the magnetic metals Cr, Fe and Co too low in energy beside many of their compounds, so one that has been made can seem unstable, most of all where that element is among its competing phases.", "r²SCAN can give a metal moments that are too large, or that the real one lacks, and can choose the wrong order."], "structure": {"cell": {"a": 3.018, "b": 17.555, "c": 2.958}, "sites": [["Cr", "4c", 0, 0.0718, 0.25], ["Fe", "4c", 0, 0.7966, 0.25], ["B", "4c", 0, 0.3786, 0.25], ["B", "4c", 0, 0.4753, 0.25], ["B", "4c", 0, 0.6765, 0.25]], "relaxed_in": "r²SCAN", "starting_structure": "a calculated one from the Open Quantum Materials Database"}, "values": {"plasma_frequency_eV": 2.87, "rms_fermi_velocity_1e5_m_per_s": 2.85, "resistivity_times_mean_free_path_1e-16_ohm_m2": 18.2, "lowest_plasma_frequency_eV": 2.26, "highest_plasma_frequency_eV": 3.37, "resistivity_times_mean_free_path_along_best_axis_1e-16_ohm_m2": 13.9, "resistivity_times_mean_free_path_along_worst_axis_1e-16_ohm_m2": 27.0}, "ground_state": {"method": "r²SCAN", "program": "dft", "energy_above_hull_meV_per_atom": 9, "magnetic_order": "antiferromagnetic"}, "notes_on_the_results": {"notes": ["The plasma frequency is 3.37 eV along a, 2.87 along c and 2.26 along b, with a root mean square of 2.87. On their own k-mesh, these sums have 0.30 states per eV and atom at the Fermi level.", "The resistivity times λ is 13.9 × 10⁻¹⁶ Ω m² along a, 17.9 along c and 27.0 along b, with a harmonic mean of 18.2."]}, "run_times": {"this_property": ["r²SCAN single point with band energies, 3 runs (10 atoms, 1,152 k-points, spin-polarised): from 22 s (bands at 176 k-points) to 27 s (bands at 468 k-points) on 16 vCPUs (AMD EPYC), summing to 74 s.", "BoltzTraP2, band interpolation and Boltzmann transport, 2 runs (10 atoms, 8 bands): 4 s (468 irreducible k-points) and 5 s (176 irreducible k-points) on 4 vCPUs (AMD EPYC).", "Together these used 20 vCPU-minutes."]}}